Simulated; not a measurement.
{"material": "amorphous SiO₂/largely crystalline HfO₂ with an oxide layer of 75% Tm and 25% C", "family": "dipole layers between amorphous silica and largely crystalline hafnia", "design": {"dopant": "Tm", "codopant": "C", "share": 25}, "added_cations_1e14_per_cm2": {"C": 1.81, "Tm": 5.44}, "method": "Learned potentials made this structure. NEP89 quenched the two films, and PET-MAD relaxed them, and then, with every mass set to 25 u, melted the middle of the stack at 5000 K, held it at 3200 K for 4.5 ps, cooled it to 1400 K in 9 ps and then to 100 K, and relaxed it. r²SCAN in our DFT code at 500 eV (PAW, Γ point, dipole correction) then relaxed it for up to 12 steps, towards 0.12 eV/Å. Atoms tagged 0 stayed where the potentials put them, and those tagged 2 moved as one body. The undoped stacks' and crystalline oxides' values were calculated beforehand in our DFT code, with the same PAW files. A threshold shift is the vacuum step of a blank, which is the same stack with a layer of HfO₂, less this stack's. The learned potential is poor for open 4f shells, so it melted Lu in place of Tm, and only the DFT relaxation tells the two apart. There Tm is trivalent, with its 4f electrons held in the core, so their levels are left out of the gap. In trials with C alone, no chain of bonds joined the silica to the hafnia in 12 of 16 cells. The shift of such a cell is that of two separate faces with the oxide between them, and not of a bonded gate stack. About half of the carbon was free CO₂.", "check_against_measurements": "This method missed its check: for six elements, differences between mean shifts were 0.32 V off, where 0.25 was allowed and predicting no change gives 0.44. That supports a large change's direction, and not its size. The other quantities are unchecked. No measured shift was compared for C. No measured shift was compared for Tm.", "limits": "There is no silicon channel, gate metal or fixed charge, and the layer was put at the interface by hand. The potentials have no explicit long-range electrostatics. PET-MAD's energies favour large dipoles more than r²SCAN's do, so it probably exaggerates differences between layers. The slab's free faces can set its gap. The melt's height is fixed by an assumed volume for each oxide, which the added thickness mostly repeats.", "note": "This is one small glass. Its step scatters from glass to glass by 0.6 to 1.2 V, depending on the layer, so only the mean of many is a prediction. A state's shares are as our DFT code divides it among the atoms, and another division would give other shares.", "caution": "Some of these results are doubtful; see the notes after them.", "zero_of_the_shifts": "The blank only adds HfO₂ to HfO₂, which should shift nothing, yet its vacuum step lies 0.26 ± 0.05 V from that of the stack with no layer, for an unknown cause. So the zero of these shifts is unsure by about that much, and those from the blank were mostly more negative than the measured ones.", "threshold_shift_of_all_cells_V": {"mean": -0.318, "standard_error": 0.092, "cells": 124, "mean_from_the_stack_with_no_layer": -0.047}, "r2SCAN": {"vacuum_step_hafnia_less_silica_eV": -0.651, "slab_gap_eV": 4.383, "highest_filled_state_shares": {"O": 0.96, "Si": 0.0, "Hf": 0.04, "Tm": 0.0, "C": 0.0}, "lowest_empty_state_shares": {"O": 0.46, "Si": 0.01, "Hf": 0.43, "Tm": 0.06, "C": 0.04}, "threshold_shift_V": -0.265, "largest_force_left_eV_per_angstrom": 1.474, "dopants": {"C": {"effective_coordination_number": 2.96, "oxygen_bond_angstrom": 1.287, "share_of_its_oxygens_on_Si": 0.17, "share_of_its_oxygens_on_Hf": 0.33}, "Tm": {"effective_coordination_number": 5.25, "oxygen_bond_angstrom": 2.207, "share_of_its_oxygens_on_Si": 0.33, "share_of_its_oxygens_on_Hf": 0.77}}, "Si_O_Si_bridges": 41, "oxygens_on_one_Si": 14, "O_O_bonds": 0}, "structure_from_the_learned_potentials": {"cell_angstrom": [10.5, 10.5, 30.0], "elements": "O O O O O O O O O O Si O O Si O Si O Si Si Si O O Si O Si Si O O O O O O O O O Si Si Si Si O O O O Si Si Si Si O O O O O O Si O Si Si Si O Si Si O O O Si O O O O O O O O O Hf O O Hf O O O O Hf Hf O Hf Hf O O O O O O O Hf Hf Hf O O O Hf O O O O Hf O O O O O Hf Hf O O O O Hf O O O Hf Hf O O Hf Hf O O O Hf O Hf O O Hf Hf O Hf O Hf O O O O O O Tm Tm O Tm Tm O O O C Tm O C Tm O O O O O", "tags": "111111010110011001101100110001111110100000001100101011010100010101000000212212122222111121121111122112211112221212222211212122112222211111212211111111111111111111111", "positions_angstrom": [[2.069, 5.629, 12.405], [4.175, 4.511, 13.229], [0.417, 7.074, 13.7], [0.801, 1.236, 10.894], [3.027, 3.4, 11.118], [9.937, 5.423, 11.59], [4.453, 9.65, 7.099], [6.714, 9.059, 16.326], [8.537, 1.467, 6.65], [8.701, 7.383, 10.539], [3.424, 4.823, 11.824], [7.376, 3.233, 5.338], [0.946, 4.693, 7.339], [1.347, 2.848, 13.857], [5.972, 0.236, 10.964], [6.876, 3.673, 9.261], [5.668, 2.308, 6.862], [7.144, 0.647, 12.064], [1.544, 2.694, 10.882], [7.638, 4.477, 6.378], [7.605, 4.723, 10.327], [6.969, 2.132, 9.653], [7.037, 1.801, 6.123], [3.736, 7.984, 9.158], [7.581, 6.543, 18.373], [9.807, 0.695, 10.494], [4.227, 7.091, 6.751], [0.634, 2.072, 6.931], [2.06, 8.692, 7.233], [9.029, 7.12, 17.818], [0.524, 1.797, 14.791], [4.128, 5.838, 10.779], [8.536, 1.255, 11.4], [0.866, 3.19, 12.33], [0.785, 7.565, 11.161], [10.15, 5.696, 7.363], [10.04, 8.333, 10.461], [1.544, 3.213, 7.669], [5.978, 0.838, 9.51], [6.539, 0.26, 5.746], [0.088, 8.867, 9.065], [5.784, 6.479, 8.728], [7.687, 3.846, 7.877], [4.573, 2.698, 7.988], [6.192, 8.376, 12.532], [4.854, 7.054, 9.954], [0.469, 8.68, 7.483], [9.09, 5.178, 6.238], [5.763, 7.867, 11.027], [5.279, 3.87, 8.903], [6.641, 7.212, 13.51], [10.352, 9.984, 6.707], [9.727, 9.717, 11.162], [0.28, 7.873, 15.157], [9.738, 0.863, 8.838], [0.622, 6.381, 12.236], [5.798, 6.813, 7.121], [8.882, 5.759, 10.345], [4.536, 1.378, 8.944], [9.944, 0.983, 7.237], [3.575, 8.362, 7.569], [5.861, 3.536, 15.43], [6.461, 5.6, 6.292], [2.859, 2.215, 13.838], [6.073, 9.755, 6.962], [7.265, 9.627, 12.692], [9.519, 5.755, 8.856], [6.605, 8.215, 6.81], [3.15, 3.108, 7.328], [6.627, 10.364, 8.378], [1.504, 2.949, 9.256], [10.481, 7.232, 6.966], [4.627, 1.206, 22.845], [7.959, 2.531, 18.918], [1.124, 7.928, 24.235], [1.122, 9.181, 22.652], [4.797, 0.713, 18.578], [6.373, 5.343, 23.134], [6.318, 5.161, 21.048], [1.127, 6.456, 22.847], [6.373, 3.968, 24.605], [8.12, 9.183, 22.652], [9.874, 5.345, 23.135], [4.626, 2.676, 24.236], [9.953, 1.403, 17.333], [1.047, 3.655, 20.513], [0.364, 3.097, 16.663], [10.176, 5.192, 20.945], [8.124, 6.459, 22.844], [6.488, 10.383, 20.987], [3.458, 2.589, 19.952], [1.127, 3.93, 22.655], [7.152, 1.176, 16.581], [6.999, 7.65, 19.4], [4.995, 2.595, 14.062], [7.83, 3.757, 20.539], [2.117, 8.344, 17.387], [2.876, 1.528, 24.662], [2.874, 3.969, 24.613], [9.185, 3.932, 16.251], [4.89, 1.008, 20.546], [9.869, 1.53, 24.662], [2.876, 6.78, 24.662], [4.485, 5.27, 18.699], [1.269, 6.895, 16.07], [8.069, 9.019, 20.429], [1.019, 1.842, 19.54], [6.374, 9.22, 24.61], [8.124, 1.211, 22.836], [4.624, 6.458, 22.843], [1.411, 7.346, 19.039], [9.872, 0.094, 23.135], [10.253, 6.206, 19.177], [6.373, 6.777, 24.661], [9.874, 6.779, 24.661], [4.63, 9.182, 22.65], [4.621, 3.931, 22.654], [2.874, 0.094, 23.135], [5.993, 2.711, 20.626], [3.628, 5.108, 16.667], [1.123, 1.206, 22.852], [4.538, 4.271, 20.496], [4.626, 7.927, 24.234], [9.634, 2.748, 20.828], [2.874, 9.22, 24.603], [8.124, 2.678, 24.231], [2.62, 0.999, 18.64], [9.694, 7.796, 20.442], [8.124, 3.935, 22.649], [6.379, 1.526, 24.659], [8.123, 7.928, 24.236], [9.872, 3.971, 24.606], [6.376, 0.091, 23.134], [2.718, 4.974, 21.007], [2.232, 1.953, 16.974], [9.531, 1.305, 19.364], [5.492, 0.079, 16.736], [8.185, 5.203, 19.131], [1.124, 2.679, 24.239], [1.393, 9.874, 18.579], [2.875, 5.341, 23.139], [9.869, 9.221, 24.607], [0.632, 4.358, 18.547], [6.777, 5.974, 17.083], [0.911, 9.28, 15.785], [4.771, 9.115, 13.064], [9.212, 8.194, 15.34], [0.991, 9.0, 20.503], [2.778, 5.684, 14.8], [3.733, 7.531, 14.251], [2.383, 0.52, 15.266], [7.319, 7.263, 15.461], [9.801, 10.392, 20.937], [2.724, 9.446, 13.754], [1.308, 4.142, 14.878], [3.711, 8.681, 13.7], [7.346, 3.388, 16.94], [8.495, 10.068, 18.739], [3.963, 5.82, 17.666], [8.719, 10.175, 16.646], [4.62, 0.926, 15.184], [3.416, 9.824, 16.906], [3.041, 0.062, 20.825], [3.789, 7.1, 17.623], [6.473, 1.767, 13.004]]}, "structure_after_r2SCAN": {"cell_angstrom": [10.5, 10.5, 30.0], "elements": "O O O O O O O O O O Si O O Si O Si O Si Si Si O O Si O Si Si O O O O O O O O O Si Si Si Si O O O O Si Si Si Si O O O O O O Si O Si Si Si O Si Si O O O Si O O O O O O O O O Hf O O Hf O O O O Hf Hf O Hf Hf O O O O O O O Hf Hf Hf O O O Hf O O O O Hf O O O O O Hf Hf O O O O Hf O O O Hf Hf O O Hf Hf O O O Hf O Hf O O Hf Hf O Hf O Hf O O O O O O Tm Tm O Tm Tm O O O C Tm O C Tm O O O O O", "tags": "111111010110011001101100110001111110100000001100101011010100010101000000212212122222111121121111122112211112221212222211212122112222211111212211111111111111111111111", "positions_angstrom": [[2.084, 5.426, 12.315], [4.201, 4.339, 13.17], [0.322, 6.954, 13.394], [0.948, 1.08, 10.798], [3.114, 3.254, 11.056], [9.96, 5.246, 11.477], [4.453, 9.65, 7.099], [6.67, 8.631, 16.037], [8.537, 1.467, 6.65], [8.758, 7.34, 10.592], [3.474, 4.688, 11.766], [7.376, 3.233, 5.338], [0.946, 4.693, 7.339], [1.332, 2.597, 13.668], [5.996, 0.161, 10.929], [6.876, 3.673, 9.261], [5.668, 2.308, 6.862], [7.216, 0.5, 11.998], [1.62, 2.571, 10.821], [7.638, 4.477, 6.378], [7.575, 4.728, 10.318], [6.959, 2.136, 9.677], [7.037, 1.801, 6.123], [3.736, 7.984, 9.158], [7.446, 5.982, 18.108], [9.92, 0.562, 10.474], [4.227, 7.091, 6.751], [0.634, 2.072, 6.931], [2.06, 8.692, 7.233], [8.862, 6.535, 17.427], [0.502, 1.472, 14.489], [4.135, 5.767, 10.746], [8.602, 1.09, 11.317], [0.846, 3.074, 12.183], [0.886, 7.33, 10.936], [10.15, 5.696, 7.363], [10.133, 8.239, 10.462], [1.544, 3.213, 7.669], [5.978, 0.838, 9.51], [6.539, 0.26, 5.746], [0.088, 8.867, 9.065], [5.784, 6.479, 8.728], [7.687, 3.846, 7.877], [4.573, 2.698, 7.988], [6.315, 8.193, 12.479], [4.831, 7.016, 9.944], [0.469, 8.68, 7.483], [9.09, 5.178, 6.238], [5.774, 7.812, 10.98], [5.279, 3.87, 8.903], [6.869, 6.947, 13.286], [10.352, 9.984, 6.707], [9.933, 9.608, 11.236], [0.221, 7.597, 14.876], [9.738, 0.863, 8.838], [0.681, 6.184, 12.048], [5.798, 6.813, 7.121], [8.88, 5.717, 10.335], [4.536, 1.378, 8.944], [9.944, 0.983, 7.237], [3.575, 8.362, 7.569], [5.774, 3.181, 15.302], [6.461, 5.6, 6.292], [2.829, 1.949, 13.562], [6.073, 9.755, 6.962], [7.344, 9.479, 12.604], [9.519, 5.755, 8.856], [6.605, 8.215, 6.81], [3.15, 3.108, 7.328], [6.627, 10.364, 8.378], [1.504, 2.949, 9.256], [10.481, 7.232, 6.966], [4.575, 0.649, 22.505], [7.916, 1.971, 18.636], [1.073, 7.37, 23.894], [1.07, 8.624, 22.311], [4.768, 0.185, 18.245], [6.322, 4.786, 22.794], [6.275, 4.612, 20.704], [1.075, 5.899, 22.506], [6.321, 3.411, 24.264], [8.069, 8.626, 22.311], [9.822, 4.787, 22.794], [4.574, 2.119, 23.896], [9.903, 0.985, 17.032], [0.978, 3.171, 20.193], [0.336, 2.698, 16.411], [10.113, 4.695, 20.575], [8.072, 5.902, 22.504], [6.449, 9.839, 20.64], [3.474, 2.066, 19.571], [1.076, 3.373, 22.314], [7.054, 0.783, 16.272], [6.94, 7.113, 19.137], [4.955, 2.325, 13.877], [7.778, 3.196, 20.23], [2.082, 7.927, 17.035], [2.824, 0.971, 24.322], [2.822, 3.412, 24.272], [9.149, 3.516, 15.961], [4.856, 0.46, 20.212], [9.818, 0.972, 24.321], [2.824, 6.222, 24.322], [4.336, 5.051, 18.535], [1.124, 6.536, 15.764], [8.036, 8.52, 20.088], [1.002, 1.37, 19.219], [6.322, 8.662, 24.27], [8.073, 0.654, 22.496], [4.573, 5.901, 22.503], [1.375, 6.845, 18.648], [9.82, -0.464, 22.795], [10.18, 5.728, 18.795], [6.321, 6.22, 24.321], [9.822, 6.222, 24.32], [4.578, 8.625, 22.309], [4.57, 3.374, 22.313], [2.822, -0.464, 22.794], [5.948, 2.164, 20.324], [3.375, 4.271, 16.65], [1.072, 0.649, 22.511], [4.494, 3.734, 20.18], [4.574, 7.37, 23.894], [9.604, 2.222, 20.52], [2.823, 8.663, 24.263], [8.072, 2.12, 23.89], [2.594, 0.535, 18.305], [9.654, 7.286, 20.038], [8.072, 3.378, 22.308], [6.327, 0.969, 24.319], [8.072, 7.371, 23.895], [9.821, 3.414, 24.266], [6.325, -0.466, 22.794], [2.669, 4.406, 20.689], [2.166, 1.488, 16.662], [9.524, 0.789, 19.057], [5.432, -0.359, 16.388], [8.093, 4.622, 18.78], [1.072, 2.122, 23.898], [1.361, 9.406, 18.251], [2.823, 4.784, 22.799], [9.817, 8.664, 24.266], [0.583, 3.885, 18.208], [6.593, 5.451, 16.843], [0.925, 8.957, 15.466], [4.942, 8.835, 13.172], [9.174, 7.913, 15.105], [0.98, 8.478, 20.16], [2.836, 5.357, 14.81], [3.741, 7.192, 14.077], [2.346, 0.17, 14.905], [7.37, 6.791, 15.312], [9.773, 9.855, 20.605], [2.788, 9.085, 13.392], [1.319, 3.825, 14.74], [3.783, 8.343, 13.539], [7.333, 2.98, 16.732], [8.47, 9.57, 18.401], [3.797, 5.237, 17.389], [8.639, 9.835, 16.308], [4.546, 0.611, 14.906], [3.386, 9.374, 16.536], [2.986, -0.463, 20.486], [3.657, 6.484, 16.903], [6.575, 1.612, 12.956]]}, "notes_on_the_results": {"known_limit": "Where our DFT code holds a lanthanide's 4f shell in the core, it uses pslibrary's PAW files with an added f projector. That projector was set by agreement with VASP, so a repeat in VASP isn't wholly independent. "}, "run_times": ["melt and quench of 2 cells with the learned potential PET-MAD, 64 runs (165 atoms): 2,733 to 6,020 s each on 4 vCPUs (AMD EPYC).", "r²SCAN relaxation in our DFT code, 126 runs (165 atoms): 150 to 1,183 s each on 16 vCPUs (AMD EPYC, Intel Xeon).", "HSE06 single point in our DFT code, 4 runs (165 atoms): 540 to 1,807 s each on 16 vCPUs (AMD EPYC, Intel Xeon)."]}